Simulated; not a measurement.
{"formula": "Li3Cu3MnO8", "space_group": "R-3m", "property": "Bader charges", "method": {"name": "r²SCAN+U (U = 3 eV on Cu and 1.7 eV on Mn), with Bader's analysis of the density", "program": "our DFT code", "known_error": "In our tests on over 100 crystals, our DFT code's and VASP's mean charges of an element differed by 0.01 e in the median, and by about 0.3 e at most, in perchlorates, where our DFT code's match a calculation with all the electrons."}, "notes": ["A Bader charge is not an oxidation state: in a salt it's usually smaller, and in an alloy it also counts how the atoms share the space.", "Our own script averages the atoms' charges, and gives any maximum of the density on a bond between two like atoms of a non-metal or metalloid to those atoms.", "The remaining notes are on the crystal's structure and ground state.", "In our tests on ten oxides and oxychlorides of divalent Cu, the gap in r²SCAN with a U missed measured ones by 0.4 eV on average, and was from 1.0 too narrow to 0.4 too wide.", "r²SCAN+U can choose the wrong magnetic order, or give one to a crystal that really has none.", "Where Cu is beyond divalent, the gap and the moments can be false: r²SCAN with a U gave both to LaCuO₃, whose films are paramagnetic metals (Wang et al., arXiv:2504.07369, 2025)."], "values": {"mean_charges_e": {"Li": 0.91, "Cu": 1.41, "Mn": 1.98, "O": -1.11}, "mean_basin_volumes_Å3": {"Li": 3.0, "Cu": 7.7, "Mn": 6.4, "O": 12.4}}, "structure": {"cell": {"a": 5.762, "c": 14.357}, "sites": [["Li", "9d", 0.5, 0, 0.5], ["Cu", "9e", 0.5, 0, 0], ["Mn", "3a", 0, 0, 0], ["O", "6c", 0, 0, 0.258], ["O", "18h", 0.1581, 0.8419, 0.0725]], "relaxed_in": "r²SCAN+U (U = 3 eV on Cu and 1.7 eV on Mn)", "starting_structure": "a calculated one from the Alexandria database"}, "ground_state": {"method": "r²SCAN+U", "program": "our DFT code", "energy_above_hull_meV_per_atom": 61, "magnetic_order": "antiferromagnetic"}, "run_times": {"this_property": ["Our DFT code, r²SCAN+U single point with Bader charges (30 atoms, 200 k-points, spin-polarised): 30 s on 16 vCPUs (Intel Xeon)."]}}